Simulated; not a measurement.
{"step": "Al(CH3)3* → Al(CH3)2* + CH3*", "covered_by": "Cl*, 6 in the cell, or 5.9 a nm²", "face": "Ru(0001)", "about": "Part of a network of reactions for the thermal atomic layer deposition of Ru on itself. The slab was cut from the crystal at rev-vdW-DF2's lattice (a = 2.711, c = 4.276 Å), and is 6.4 Å thick, with its lowest 50% of atoms held. In rev-vdW-DF2's tests of this slab with Cl, CO and an adatom, a finer k-mesh than the energies' moved an energy of adsorption by up to 0.01 eV (0.5%), a wider cell (where the site was the same) by 0.01 eV (0.6%), and more held layers by 0.07 eV (3.3%), where the percentages are of those energies' mean size.", "method": "Plane-wave PAW DFT in our DFT code. rev-vdW-DF2 made the structures and vibrations, from starts that learned potentials proposed, and r²SCAN+rVV10, optB88-vdW and RPBE are single points on those structures. optB88-vdW is close kin to rev-vdW-DF2, so their agreement shows little. RPBE has no dispersion, so it binds large fragments too weakly, to the slab and to each other. A star marks what is adsorbed. Energies are electronic, with no zero-point energy unless they say so. PET-MAD ran with D3 dispersion. The slab is Ru64, with its lowest 32 atoms held, in a cell of 1.02 nm² by 25 Å, with a dipole correction. Its k-mesh is 2×2 shifted for structures and 3×3 shifted for energies, which are extrapolated from a Gaussian smearing of 0.2 eV. Each energy had a search for lower electronic states. rev-vdW-DF2's also tested for a magnet, and the other methods have spin only where it found one. In a bond or a structure the slab's atoms are marked (s) and the layer's (l), and z is from the slab's highest atom under the layer alone. Atoms count as bonded within 1.22 times the sum of their covalent radii plus 0.1 Å, and hollows of different stacking aren't told apart. Wavenumbers are with the slab held still, so by the reduced mass the stretch of a bond to one of its atoms is too low, by up to about half where that atom is much the lighter. The layer is held still too, so the stretch of a heavy atom's bond to one of its light atoms can be several times too low. The layer's copies are spectators, and whatever the equation names is added to them. Every structure has that same count, which stay whole on the slab but are arranged anew, and its energy is taken against the layer alone, as its own search arranged it, which needn't be the lowest way. What is added can squeeze the spectators into the rest of a small cell, which can cost more than on a wide face at this coverage. Only a metal atom that is added, bare or in a complex, may bond to spectators, and not if one of its ligands is their like. Any other bond to one counts as another species, and so as another step. Whether such a layer would form, or last at a process's temperature, isn't tested here. Each reactant and product is at its lowest found, in a cell of its own with the whole layer. But Al(CH3)3* was sought by landing the free molecule, so a lower form may lie behind a barrier. A path may pass through such a form, and the values still count from the given one.", "the_layer_alone_in_rev-vdW-DF2": {"copies_by_their_bonds": {"Cl to 3 Ru": 4, "Cl to 2 Ru": 2}}, "search": "The learned potential PET-MAD began 18 scans and 40 guesses with the bonds half made, tried tops in 64 further arrangements of the spectators, and refined the lowest. DFT tried 3 of its lowest paths, and a lower one may exist. Moves between sites, of the spectators too, are taken to be faster than the step.", "known_errors": ["Against 15 barriers of small molecules on Ru, Rh, Ir and NiAl, derived from measurements (three are those of functionals that match molecular beams, one of them RPBE), the mean absolute error was 0.41 eV (46% of the mean size) in rev-vdW-DF2, 0.50 (55%) in r²SCAN+rVV10, 0.35 (39%) in optB88-vdW and 0.16 (18%) in RPBE. On average rev-vdW-DF2 put the 7 from the gas 0.56 eV (77%) too low, the 5 splittings on the surface 0.29 eV (31%) too low and the 3 recombinations 0.28 eV (22%) too high. In rev-vdW-DF2, 29 differences between them of over 0.2 eV (0.87 on average) were 58% off, and 86% had the right sign. So rev-vdW-DF2 missed our pass mark (0.2 eV and 25%, with differences under 50% off and 85% right in sign). RPBE met it. Trends between faces are barely tested. No measured case had a halogen, a precursor or a large ligand, or was on Mo or a silicide.", "In all 26 whole reactions that were checked against tabulated enthalpies (of metal halides, carbonyls and RuO₄), all four methods put the way from the gaseous precursor to the film too far uphill, by a mean 1.6 to 1.9 eV a molecule (47% to 57% of the mean size). Their spread doesn't show this error, and how it's shared among the steps is unknown.", "That check is of clean faces. Among spectators only two values were checked, water's binding among O on Ru and CO's barrier to burning among O on Rh (with 0.44 of a layer, against the measured 0.5), and the mean absolute error was 0.18 eV (20% of the mean size) in rev-vdW-DF2, 0.33 (37%) in r²SCAN+rVV10, 0.18 (21%) in optB88-vdW and 0.27 (30%) in RPBE. These are too few for a pass.", "A lower arrangement may exist. A fragment that is no step's reactant has seldom had such a start.", "Of 161 random states and tops on covered faces, a search twice as long from another seed found one lower by over 0.1 eV for 29 (18%), by 1.12 eV at most, and only a higher one for 25. It found one for 1 of the 2 that had none.", "In 14 random cases with no spin in the narrower cells, VASP's r²SCAN+rVV10 gave the saddles' heights over their two ends within 0.008 eV of this program's on average (1.0% of their mean size), and 0.04 eV at worst."], "outcome": "The top is a saddle that was converged on DFT's forces, with a negative curvature along its mode. DFT relaxations from its two sides gave the structures before and after it. Those could stop at 0.05 eV/Å, so either may be a shelf and no true minimum.", "top_above_the_reactants_eV": {"covered": {"rev-vdW-DF2": 0.12, "r²SCAN+rVV10": 0.17, "optB88-vdW": 0.12, "RPBE": 0.08, "range": "0.09 eV, 73% of their mean size (0.05 eV without RPBE)"}}, "top_above_the_free_molecule_eV": {"covered": {"rev-vdW-DF2": -1.1, "r²SCAN+rVV10": -1.31, "optB88-vdW": -1.15, "RPBE": 0.61, "range": "1.92 eV, 184% of their mean size (0.21 eV without RPBE)", "signs": "differ, but only by RPBE's"}}, "entrance": "PET-MAD pressed the molecule through the layer onto the slab and lifted it off in several ways, and DFT relaxed only the highest point of the lowest one or two, with the height of its centre held and springs that keep its bonds from stretching far, which can raise it. A point whose layer then moved by over 0.8 Å is passed over, so the easiest way in may be lower. It lay 4.1 Å from the slab, and at -0.25 eV against the free molecule in rev-vdW-DF2. So no clear barrier over the gas was seen, but the potential may hide one further in.", "rates": {"about": "By transition-state theory, at kT/h over the highest in free energy of the top and the two sides, with no tunnelling, diffusion or count of equivalent paths. Where two fragments meet, a constant is per site, and is to be multiplied by both coverages. The adsorbate's atoms vibrate harmonically on a rigid slab, with imaginary modes and those under 50 cm⁻¹ raised to that, which understates the entropy of what is loosely bound. They leave out the layer's own vibrations and the entropy of its arrangements. The products apart have no energy here, so no rise to them is counted.", "°C": [200, 300, 400], "forward": {"rev-vdW-DF2_zero_point_change_to_the_top_eV": 0.0, "rev-vdW-DF2_prefactor_over_the_top_at_300_°C_per_s": "7.3e+12", "log10_rate_constant_per_s": {"rev-vdW-DF2": [11.5, 11.8, 11.9], "r²SCAN+rVV10": [11.0, 11.3, 11.6], "optB88-vdW": [11.5, 11.8, 11.9], "RPBE": [12.0, 12.2, 12.3], "range": [1.0, 0.9, 0.7], "range_without_RPBE": [0.5, 0.5, 0.3]}}, "from_the_gas": {"about": "Of an ideal gas that is trapped at every collision, and then either leaves or takes this step, on 15 sites a nm². It assumes a free way to where the path begins, which may be a ready hole in the layer, so the real chance may be orders of magnitude lower.", "collisions_per_site_and_s_at_10_Pa": [9500.0, 8600.0, 8000.0], "log10_chance_per_collision_if_the_way_in_is_free": {"rev-vdW-DF2": [0.0, 0.0, 0.0], "r²SCAN+rVV10": [0.0, 0.0, 0.0], "optB88-vdW": [0.0, 0.0, 0.0], "RPBE": [-13.8, -12.4, -11.5], "range": [13.8, 12.4, 11.5], "range_without_RPBE": [0.0, 0.0, 0.0]}}}, "in_rev-vdW-DF2": {"apart": {"Al(CH3)3*": "Al to 3 Ru; C to 1 Ru (×2)", "CH3*": "C to 1 Ru"}, "along_the_path": {"before": {"eV_against_the_top_on_the_structures_mesh": -0.1, "parting_Al1–C2_Å": 2.13, "bonded": "Al to 3 Ru; C to 1 Ru (×2)"}, "top": {"eV_against_the_top_on_the_structures_mesh": 0.0, "parting_Al1–C2_Å": 2.52, "bonded": "Al to 3 Ru; C to 1 Ru (×2)"}, "after": {"eV_against_the_top_on_the_structures_mesh": -0.29, "parting_Al1–C2_Å": 3.42, "bonded": "Al to 3 Ru; C to 1 Ru (×2); Al to a spectator's Cl"}}, "at_the_top": {"bonds_to_the_slab_Å": {"Al1–Ru(s)": [2.48, 2.62, 2.92], "C2–Ru(s)": [2.19], "C10–Ru(s)": [2.3]}, "own_bonds_Å": {"Al1–C2": 2.52, "Al1–C6": 1.97, "Al1–C10": 2.16, "Al1–H12": 2.0}, "bader_charge_e": 0.63, "bader_charges_e": {"Al1": 2.1, "C2": -0.36, "C6": -0.69, "C10": -0.57}, "work_function_eV": {"the_layer_alone": 5.26, "with_it": 5.2}, "wavenumbers_cm-1": "128i 64 96 131 139 146 181 217 230 248 251 295 400 428 593 612 618 665 683 688 710 1169 1179 1235 1346 1365 1391 1401 1412 1421 2780 2882 2931 2968 2992 3008 3027 3030 3060", "to_the_nearest_spectators_Å": ["H13–Cl(l) 2.74", "H4–Cl(l) 2.75", "H11–Cl(l) 2.78"], "structure_Å": "Al1 0.00 0.00 2.13; C2 0.23 2.51 2.23; H3 0.89 1.92 2.90; H4 0.67 3.51 2.32; H5 -0.78 2.55 2.67; C6 -1.08 0.00 3.78; H7 -1.90 0.73 3.69; H8 -0.48 0.26 4.67; H9 -1.52 -1.00 3.93; C10 2.13 -0.29 2.34; H11 2.71 0.60 2.57; H12 1.55 -0.53 3.28; H13 2.78 -1.17 2.31; Ru(s) -1.15 -0.29 -0.05; Ru(s) 1.62 -0.28 0.10; Ru(s) 0.23 2.07 0.09; Cl(l) 3.81 -3.70 2.03; Cl(l) 1.78 5.99 1.94; Cl(l) 3.71 3.14 2.05"}}, "notes": ["On the clean face's lowest proposed path DFT found no saddle, as it only falls towards the products, so there is no top to compare.", "In RPBE the reactant lies above the free molecule at this structure, so barriers and rates from that state mean little there."], "doubts": ["Some of these results are doubtful; see the notes after them."], "notes_on_the_results": {"doubts": ["In rev-vdW-DF2 2 of 5 starts of Al(CH3)3* on the clean face didn't stay as they were. The lowest of those became Al(CH3)* + 2 CH3*, 0.56 eV below the given state, which may be short-lived."]}, "run_times": ["a search for a fragment's layers with the learned potential PET-MAD (77 atoms): 969 s on 16 vCPUs (AMD EPYC).", "anneals by molecular dynamics, and relaxations with a learned potential, and not DFT (70 atoms): 92 s on one shared H100.", "relaxations with a learned potential, and not DFT (70 atoms): 1 s on one shared H100.", "rev-vdW-DF2 relaxation of a slab in our DFT code, 4 runs (70 atoms): 33 to 39 s each on 16 vCPUs (AMD EPYC).", "rev-vdW-DF2 single point on a slab in our DFT code, with a search for lower electronic states, 4 runs (70 to 83 atoms): 27 to 286 s each on 16 vCPUs (AMD EPYC, Intel Xeon).", "a search for a fragment's poses with the learned potential PET-MAD (77 atoms): 966 s on 16 vCPUs (Intel Xeon).", "a search for a step's saddles with the learned potential PET-MAD, 2 runs (77 to 83 atoms): 1,074 to 1,139 s each on 16 vCPUs (Intel Xeon).", "a search for a fragment's poses among spectators with the learned potential PET-MAD (83 atoms): 844 s on 16 vCPUs (Intel Xeon).", "rev-vdW-DF2 search for a saddle and its ends in our DFT code, with the learned potential PET-MAD choosing the steps (83 atoms): 1,522 s on 16 vCPUs (Intel Xeon).", "r²SCAN+rVV10 single point on a slab in our DFT code, with a search for lower electronic states, 2 runs (70 to 83 atoms): 141 to 205 s each on 16 vCPUs (AMD EPYC).", "optB88-vdW single point on a slab in our DFT code, with a search for lower electronic states, 2 runs (70 to 83 atoms): 41 to 61 s each on 16 vCPUs (AMD EPYC).", "RPBE single point on a slab in our DFT code, with a search for lower electronic states, 2 runs (70 to 83 atoms): 38 to 61 s each on 16 vCPUs (AMD EPYC).", "rev-vdW-DF2 force constants of an adsorbate by finite differences in our DFT code, 3 runs (83 atoms): 474 to 1,313 s each on 16 vCPUs (AMD EPYC, Intel Xeon)."]}